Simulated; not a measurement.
{"formula": "Tl2Sn3Se6", "space_group": "C2/m", "property": "optical response and colour of a metal", "method": {"name": "r²SCAN+rVV10", "program": "dft", "known_error": "In our tests on 21 metals, its reflectance near 633 nm missed the measured one by 4 percentage points in the median, but by 19 to 28 in copper, TiN and AuAl₂, and in an earlier test by 38 in VN."}, "notes": ["The spectrum is that of independent particles, without local fields or spin–orbit coupling. The free electrons' damping isn't calculated, but taken as 0.1 eV. The transitions between bands are smeared by 0.1 eV, and their lifetimes, which would smooth peaks and dips, are left out.", "A reflectance is a flat surface's at normal incidence, and the colour is that of its mirror reflection in daylight. They and ε are means over polarisations. The film is free-standing and has that mean ε, and the sunlight is AM1.5G. The sphere is far smaller than the wavelength, and a value for a range is a mean over photon energy.", "The lowest plasmon is taken as the first energy at which ε₁ rises through zero with an ε₂ under 2, or under 5 if that zero is sharp. The strongest peak of energy loss can lie far higher. Over 8 eV ε₁ often grazes zero, so the plasmon can be many eV wide, and another zero could have counted. Its energy hasn't been tested against measurement."], "values": {"unscreened_plasma_energy_of_free_electrons_eV": 2.38, "least_unscreened_plasma_energy_over_polarisations_eV": 2.04, "polarisation_of_plasmon_and_onset": "in the direction in which the crystal conducts best", "lowest_plasmon_eV": 15.9, "interband_onset_eV": null, "reflectance_percent": {"450 nm": 37, "550 nm": 35, "633 nm": 33, "650 nm": 33}, "permittivity_at_633_nm": {"ε1": 9.1, "ε2": 7.2}, "interband_ε2": {"0.5 eV": 17, "0.75 eV": 8.3, "1 eV": 2.4, "1.25 eV": 2.8, "1.5 eV": 5.4, "2 eV": 6.8, "3 eV": 11, "5 eV": 10}, "colour_CIELAB": {"L*": 65, "a*": -2, "b*": -4, "C*": 4}, "sunlight_absorbed_by_an_opaque_piece_percent": 64, "daylight_through_a_10_nm_film_percent": 44, "width_of_hyperbolic_range_eV": 0.0, "absorption_of_a_small_sphere_in_water_um2_per_um3": {"400 to 700 nm": 8.6, "700 to 1350 nm": 5.2}, "mean_interband_ε2_from_800_to_2500_nm": 5.7}, "structure": {"cell": {"a": 6.808, "b": 11.975, "c": 8.038, "beta": 107.55}, "sites": [["Tl", "4g", 0, 0.1675, 0], ["Sn", "2c", 0, 0, 0.5], ["Sn", "4h", 0, 0.3314, 0.5], ["Se", "4i", 0.2592, 0, 0.2903], ["Se", "8j", 0.2406, 0.1609, 0.7102]], "relaxed_in": "r²SCAN+rVV10", "starting_structure": "a calculated one from the Alexandria database"}, "ground_state": {"method": "r²SCAN+rVV10", "program": "dft", "energy_above_hull_meV_per_atom": 43, "magnetic_order": "none"}, "notes_on_the_results": {"notes": ["The free electrons' plasma energy is 2.38 eV (2.9 at 35° from c, 2.2 along b and 2.0 at 53° from a). The plasmon is given for light polarised in the direction in which the crystal conducts best. That polarisation's ε₁ first rises through zero at 0.95 eV, but with an ε₂ of 4.1 that is too damped to count as a plasmon. With such a loss a zero counts only if its width is under a fifth of its energy, and this one's width is 0.29 eV, which depends on the assumed damping. The lowest zero that is sharp, or has little loss, is the plasmon at 15.90 eV.", "Up to 8 eV, the mean ε₂ of the transitions between bands has a local peak of 17 at 3.9 eV. For light polarised in the direction in which the crystal conducts best, the ε₂ of the transitions between bands is already over 1 at 0.3 eV, the lowest energy that is looked at, so no onset is given. A clear window, in which it stays under 1 just above the plasmon, is looked for only where the plasmon lies under 5 eV.", "At 633 nm, depending on the polarisation, the reflectance runs from 31 to 34%, a contrast of 2 points by the unrounded values.", "Between 0.5 and 5 eV, a small sphere of it in water absorbs with its most prominent peak at 0.92 eV, where its cross-section for each volume is 20 μm² per μm³ and ε is −1.9 + 2.9i for the polarisation that absorbs most. By 5 eV that cross-section has risen further, to 53. The sphere's plasmon needs ε₁ near −3.5 and a small ε₂.", "From 3.94 eV to 4.59 eV, ε₁ is negative for one polarisation and positive for another, and that is the widest of several such stretches. But to count as hyperbolic it has to be larger in size than ε₂ in both, and no such range is 0.05 eV wide. Within that stretch it comes nearest at 4.12 eV, where ε is −3.0 + 16i along c and 2.9 + 16i along b."]}, "run_times": {"this_property": ["r²SCAN+rVV10 single point with independent-particle optics (11 atoms, 245 k-points, 168 bands, k·p interpolation between the k-points): 53 s on 16 vCPUs (Intel Xeon)."]}}